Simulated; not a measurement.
{"formula": "Na2CuIrF7", "space_group": "Imma", "property": "magnetic ground state among collinear orders", "method": {"name": "r²SCAN", "program": "dft", "known_error": "On insulators without a U in our tests, it told rightly whether a magnet has a net moment or is an antiferromagnet in 124 of 135, missed measured ordered moments by 0.4 μB on average, and gave an order to 9 of 22 that really have none. Its competing phases and elements may have used any of our builds. Put on one zero, their energies agreed within 0.13 meV per atom in nine of ten, but about one magnetic run in fifty ended in another state."}, "notes": ["The moments are spins alone, and a site's is that within a sphere whose radius is about 0.4 of its atom's shortest bond.", "The values with spin–orbit coupling rest on a further run, with no atom moved and the spins started along c. All the others leave it out.", "The ground state's two gaps alone don't show whether spin–orbit coupling has inverted the bands.", "With spin–orbit coupling a gap in r²SCAN is usually too narrow, unless the bands are inverted, so it needn't be nearer the real one than the gap without."], "caution": "Some of these results are doubtful; see the notes after them.", "structure": {"cell": {"a": 7.155, "b": 10.46, "c": 7.434}, "sites": [["Na", "4a", 0, 0, 0], ["Na", "4c", 0.25, 0.25, 0.25], ["Cu", "4d", 0.25, 0.25, 0.75], ["Ir", "4b", 0, 0, 0.5], ["F", "4e", 0, 0.25, 0.8236], ["F", "8h", 0, 0.0974, 0.2653], ["F", "16j", 0.2163, 0.1177, 0.5455]], "relaxed_in": "r²SCAN", "starting_structure": "a calculated one from the Open Quantum Materials Database"}, "values": {"magnetic_order": "antiferromagnetic", "kind_of_order_is_decided_in_this_method": true, "net_moment_μB_per_formula_unit": 0.0, "site_moments_μB": {"Cu": [0.72, -0.72]}, "with_spin_orbit": {"sizes_of_spin_moments_μB": {"Cu": 0.71}}, "without_it_on_the_same_k_points": {"sizes_of_spin_moments_μB": {"Cu": 0.72}}, "list_of_orders": [{"order": "the ground state's order (spins opposed in all of the Cu–Cu pairs at 3.57 Å, all at 6.43 Å and none at 7.44 Å)", "energy_meV_per_magnetic_atom": -21}, {"order": "spins opposed in all of the Cu–Cu pairs at 3.57 Å, none at 6.43 Å and none at 7.44 Å", "energy_meV_per_magnetic_atom": -20}, {"order": "spins opposed in half of the Cu–Cu pairs at 3.57 Å, half at 6.43 Å and none at 7.44 Å", "energy_meV_per_magnetic_atom": -9.6}, {"order": "spins opposed in half of the Cu–Cu pairs at 3.57 Å, half at 6.43 Å and all at 7.44 Å", "energy_meV_per_magnetic_atom": -9.6}, {"order": "parallel spins", "energy_meV_per_magnetic_atom": 0}]}, "ground_state": {"method": "r²SCAN", "program": "dft", "energy_above_hull_meV_per_atom": 29}, "notes_on_the_results": {"notes": ["By their coarse meshes of k-points, the list's energies can be several meV off.", "Spins are opposed in all of the Cu–Cu pairs at 3.58 Å. The spins form alternating (110) layers, 3.0 Å apart. The pairs that F bridges at over 140° are Cu–F–Cu at 3.58 Å (146°), all opposed.", "This is the lowest state found from 13 collinear starts. The list's distances and energies, per Cu, are from rougher runs with fewer k-points, on the structure relaxed from parallel spins. With the two compared states relaxed and with the full k-points, this state lies 24 meV per Cu below parallel spins. The list leaves out further states, from +1.1 up. In the list, the state at 0 is a metal.", "Without a U, the gap in r²SCAN of a compound with moments on an open d shell can be several times too narrow."]}}